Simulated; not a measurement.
{"formula": "Ba3CaSb2O9", "space_group": "C2/c", "property": "phonon spectrum", "method": {"name": "harmonic phonons by finite displacements in r²SCAN", "program": "The DFT code for the forces and phonopy 4.13 for the interpolation, with our own scripts for the force constants and sums", "known_error": "In our tests of r²SCAN on insulators without moments, the highest optical frequency at Γ, without any longitudinal shift, was typically 1.3% from the measured one (91 crystals) and the entropy at 298 K 1.2% (62), with nine in ten within about 6 and 4%, but one soft polar mode was 30% too low."}, "notes": ["The force constants are from frozen waves at 6 distinct wavevectors, on a superlattice that is at least 12 Å across.", "The LO–TO splitting is from Born charges and ε∞ found by perturbation theory with r²SCAN.", "The sums over the modes are given whether or not the crystal survives to each temperature, and leave out anharmonicity and thermal expansion.", "An instability between the calculated wavevectors could be missed, as could a weak one to a uniform strain.", "The Debye temperature is that of a Debye spectrum with the same mean frequency, and can lie far from the usual one, which rests on the sound waves.", "The dispersion's lines are in the reciprocal axes of the conventional cell, and run from Γ up to the wave that doubles the primitive cell. A point with * is interpolated, which is least sure for the lowest branches, and can make a real mode imaginary. At ζ = 0 the longitudinal modes have their shift for that direction.", "Wavevectors q are in the reciprocal axes of the conventional cell. After ≡ comes the shortest equivalent one.", "The values leave out spin–orbit coupling.", "The remaining notes are on the crystal's structure and ground state.", "The gap in r²SCAN is typically 20 to 30% too narrow, by our tests."], "caution": "Some of these results are doubtful; see the notes after them.", "values": {"has_imaginary_modes": null, "highest_frequency_cm-1": 765, "optical_frequencies_at_gamma_cm-1": [13, 31, 41, 48, 54, 56, 70, 75, 77, 78, 82, 84, 85, 87, 88, 88, 88, 91, 106, 106, 109, 111, 115, 117, 118, 126, 136, 143, 148, 162, 176, 197, 202, 212, 212, 215, 216, 217, 220, 222, 261, 266, 267, 274, 279, 280, 285, 287, 301, 302, 308, 309, 312, 317, 319, 329, 374, 378, 381, 386, 394, 400, 407, 409, 410, 434, 438, 473, 473, 475, 483, 512, 572, 598, 599, 662, 664, 665, 666, 666, 668, 668, 669, 721, 758, 759, 765], "frequencies_at_zone_boundary_cm-1": {"q = (0, 0, 1/2)": [23, 23, 29, 29, 44, 44, 51, 51, 59, 59, 70, 70, 76, 76, 85, 85, 87, 87, 90, 90, 102, 102, 109, 109, 115, 115, 116, 116, 138, 138, 145, 145, 169, 169, 197, 197, 210, 210, 218, 218, 220, 220, 245, 245, 267, 267, 273, 273, 283, 283, 301, 301, 306, 306, 312, 312, 321, 321, 378, 378, 380, 380, 397, 397, 407, 407, 412, 412, 436, 436, 473, 473, 483, 483, 572, 572, 599, 599, 663, 663, 665, 665, 668, 668, 668, 668, 755, 755, 763, 763], "q = (1/2, 1/2, 1/2)": [52, 53, 57, 58, 64, 65, 69, 70, 73, 76, 78, 80, 85, 85, 92, 93, 94, 96, 104, 106, 114, 114, 120, 122, 125, 128, 138, 141, 156, 156, 164, 173, 186, 194, 200, 201, 209, 209, 221, 228, 242, 244, 248, 251, 256, 258, 271, 272, 278, 282, 285, 297, 302, 306, 308, 311, 317, 324, 358, 370, 372, 387, 389, 389, 414, 416, 440, 441, 453, 457, 467, 468, 482, 490, 537, 544, 588, 588, 664, 665, 667, 668, 674, 675, 712, 715, 735, 737, 754, 755], "q = (1, 0, 0) ≡ (0, 1, 0)": [53, 58, 59, 64, 65, 68, 72, 75, 76, 76, 80, 81, 82, 85, 85, 89, 92, 98, 105, 114, 115, 125, 126, 130, 131, 135, 136, 138, 152, 155, 172, 180, 190, 192, 206, 208, 210, 211, 225, 228, 233, 239, 247, 252, 256, 259, 261, 271, 278, 287, 290, 296, 298, 303, 306, 317, 320, 331, 343, 362, 374, 384, 388, 394, 427, 430, 437, 439, 441, 450, 464, 471, 501, 506, 520, 526, 588, 589, 663, 665, 666, 668, 675, 678, 714, 718, 735, 741, 748, 757], "q = (1/2, 1/2, 0)": [53, 54, 57, 58, 61, 68, 70, 71, 72, 75, 79, 80, 85, 86, 91, 93, 97, 97, 103, 107, 112, 114, 117, 120, 125, 130, 130, 149, 150, 164, 166, 180, 180, 187, 188, 206, 208, 219, 231, 232, 236, 237, 245, 248, 256, 264, 268, 273, 277, 284, 288, 291, 299, 300, 308, 316, 330, 337, 338, 363, 378, 385, 390, 392, 413, 417, 438, 442, 454, 455, 467, 469, 482, 491, 537, 543, 588, 588, 664, 665, 667, 668, 674, 676, 710, 719, 730, 742, 749, 759], "q = (1, 0, 1/2) ≡ (0, 1, 1/2)": [57, 57, 61, 61, 66, 66, 72, 72, 77, 77, 80, 80, 83, 83, 87, 87, 96, 96, 106, 106, 122, 122, 129, 129, 137, 137, 139, 139, 147, 147, 178, 178, 192, 192, 208, 208, 214, 214, 217, 217, 237, 237, 245, 245, 258, 258, 273, 273, 285, 285, 292, 292, 302, 302, 311, 311, 313, 313, 364, 364, 375, 375, 391, 391, 428, 428, 437, 437, 446, 446, 468, 468, 502, 502, 524, 524, 589, 589, 663, 663, 667, 667, 676, 676, 716, 716, 738, 738, 753, 753]}, "dispersion_cm-1": {"(ζ, 0, 0)": {"ζ = 0": [0, 0, 0, 13, 31, 43, 48, 54, 56, 70, 75, 77, 81, 83, 84, 85, 87, 88, 89, 91, 91, 106, 106, 111, 115, 117, 118, 118, 136, 143, 148, 156, 162, 176, 199, 202, 212, 214, 215, 216, 217, 220, 222, 265, 266, 274, 277, 280, 285, 286, 291, 301, 302, 309, 312, 316, 319, 326, 329, 374, 378, 381, 394, 400, 407, 409, 410, 427, 434, 438, 473, 473, 483, 489, 521, 572, 598, 599, 662, 664, 665, 666, 668, 669, 669, 720, 729, 758, 759, 765], "ζ = 1/2*": [54, 56, 56, 60, 65, 67, 67, 72, 76, 77, 83, 83, 84, 86, 94, 95, 99, 100, 103, 104, 112, 113, 119, 121, 124, 130, 130, 140, 153, 162, 166, 175, 181, 184, 190, 206, 212, 216, 225, 231, 235, 236, 246, 251, 259, 263, 270, 277, 282, 283, 285, 296, 296, 302, 305, 314, 331, 332, 341, 356, 378, 383, 398, 399, 414, 418, 435, 437, 451, 452, 466, 470, 486, 492, 538, 540, 588, 589, 665, 665, 668, 668, 673, 675, 711, 717, 734, 740, 749, 757], "ζ = 1": [53, 58, 59, 64, 65, 68, 72, 75, 76, 76, 80, 81, 82, 85, 85, 89, 92, 98, 105, 114, 115, 125, 126, 130, 131, 135, 136, 138, 152, 155, 172, 180, 190, 192, 206, 208, 210, 211, 225, 228, 233, 239, 247, 252, 256, 259, 261, 271, 278, 287, 290, 296, 298, 303, 306, 317, 320, 331, 343, 362, 374, 384, 388, 394, 427, 430, 437, 439, 441, 450, 464, 471, 501, 506, 520, 526, 588, 589, 663, 665, 666, 668, 675, 678, 714, 718, 735, 741, 748, 757]}, "(0, ζ, 0)": {"ζ = 0": [0, 0, 0, 13, 31, 41, 49, 54, 56, 70, 75, 77, 78, 82, 84, 85, 87, 88, 89, 91, 92, 106, 109, 111, 114, 117, 118, 126, 136, 143, 147, 155, 162, 181, 197, 202, 212, 212, 215, 216, 217, 220, 222, 261, 267, 273, 279, 279, 280, 287, 301, 301, 308, 309, 312, 312, 317, 319, 329, 374, 378, 386, 394, 400, 407, 409, 409, 424, 434, 441, 473, 475, 483, 494, 512, 572, 598, 599, 662, 664, 665, 666, 666, 669, 669, 721, 731, 759, 759, 765], "ζ = 1/2*": [37, 43, 53, 61, 61, 62, 63, 67, 69, 75, 79, 81, 83, 84, 87, 90, 92, 92, 94, 101, 107, 111, 114, 115, 122, 122, 131, 134, 140, 147, 158, 169, 173, 191, 195, 204, 206, 212, 220, 221, 228, 232, 237, 255, 258, 264, 270, 280, 284, 287, 292, 300, 301, 304, 308, 318, 318, 328, 330, 365, 371, 386, 391, 394, 420, 424, 424, 429, 436, 445, 471, 479, 499, 506, 510, 530, 594, 595, 662, 664, 666, 668, 670, 672, 698, 718, 733, 746, 755, 762], "ζ = 1": [53, 58, 59, 64, 65, 68, 72, 75, 76, 76, 80, 81, 82, 85, 85, 89, 92, 98, 105, 114, 115, 125, 126, 130, 131, 135, 136, 138, 152, 155, 172, 180, 190, 192, 206, 208, 210, 211, 225, 228, 233, 239, 247, 252, 256, 259, 261, 271, 278, 287, 290, 296, 298, 303, 306, 317, 320, 331, 343, 362, 374, 384, 388, 394, 427, 430, 437, 439, 441, 450, 464, 471, 501, 506, 520, 526, 588, 589, 663, 665, 666, 668, 675, 678, 714, 718, 735, 741, 748, 757]}, "(0, 0, ζ)": {"ζ = 0": [0, 0, 0, 13, 31, 41, 48, 54, 56, 70, 75, 77, 78, 84, 85, 87, 88, 88, 89, 91, 103, 106, 106, 111, 112, 115, 117, 118, 136, 136, 143, 148, 162, 176, 198, 202, 212, 214, 215, 216, 217, 220, 222, 264, 266, 271, 274, 280, 285, 285, 288, 301, 302, 308, 309, 312, 319, 329, 374, 378, 381, 383, 394, 400, 406, 409, 410, 413, 434, 438, 473, 473, 483, 483, 572, 572, 598, 599, 662, 664, 665, 666, 667, 668, 669, 669, 753, 758, 759, 765], "ζ = 1/4*": [7, 15, 27, 32, 36, 38, 42, 52, 60, 67, 71, 75, 77, 82, 84, 86, 87, 87, 89, 91, 102, 103, 108, 110, 113, 114, 117, 118, 134, 141, 142, 147, 164, 174, 197, 199, 211, 211, 217, 218, 219, 220, 228, 263, 267, 267, 271, 273, 284, 286, 297, 301, 303, 306, 309, 315, 317, 327, 375, 378, 381, 381, 395, 399, 406, 408, 411, 413, 435, 438, 473, 473, 483, 483, 572, 572, 598, 599, 663, 664, 665, 665, 667, 668, 669, 669, 754, 757, 761, 765], "ζ = 1/2": [23, 23, 29, 29, 44, 44, 51, 51, 59, 59, 70, 70, 76, 76, 85, 85, 87, 87, 90, 90, 102, 102, 109, 109, 115, 115, 116, 116, 138, 138, 145, 145, 169, 169, 197, 197, 210, 210, 218, 218, 220, 220, 245, 245, 267, 267, 273, 273, 283, 283, 301, 301, 306, 306, 312, 312, 321, 321, 378, 378, 380, 380, 397, 397, 407, 407, 412, 412, 436, 436, 473, 473, 483, 483, 572, 572, 599, 599, 663, 663, 665, 665, 668, 668, 668, 668, 755, 755, 763, 763]}}, "density_of_states": {"bin_width_cm-1": 40, "percent_of_modes": [1, 12, 14, 8, 5, 8, 7, 9, 3, 5, 5, 4, 2, 2, 2, 0, 7, 2, 4, 0]}, "mean_frequency_cm-1": 303, "mean_frequency_by_element_cm-1": {"Ba": 89, "Ca": 265, "Sb": 240, "O": 392}, "debye_temperature_of_the_mean_frequency_K": 581, "widest_gap_cm-1": 63, "branch_groups": [{"branches": 76, "range_cm-1": [0, 572], "kinetic_energy_percent": {"O": 54, "Ba": 24, "Sb": 15}}, {"branches": 2, "range_cm-1": [586, 599], "kinetic_energy_percent": {"O": 98}}, {"branches": 8, "range_cm-1": [662, 721], "kinetic_energy_percent": {"O": 93}}, {"branches": 4, "range_cm-1": [730, 765], "kinetic_energy_percent": {"O": 94}}], "zero_point_energy_meV_per_atom": 56.3, "vibrational_free_energy_meV_per_atom": {"50 K": 56, "100 K": 53, "200 K": 39, "298 K": 17, "600 K": -88, "1000 K": -284}, "vibrational_entropy_J_per_K_mol_atoms": {"50 K": 2.9, "100 K": 8.3, "200 K": 17.8, "298 K": 25.2, "600 K": 40.7, "1000 K": 52.9}, "isochoric_heat_capacity_J_per_K_mol_atoms": {"50 K": 5.3, "100 K": 10.5, "200 K": 17.0, "298 K": 20.2, "600 K": 23.5, "1000 K": 24.4}, "isochoric_specific_heat_at_298_K_J_per_g_K": 0.361, "mean_on_site_force_constant_N_per_m": {"Ba": 81, "Ca": 180, "Sb": 615, "O": 184}, "rms_displacement_along_one_axis_at_298_K_Å": null, "rms_displacement_along_one_axis_at_0_K_Å": null, "rms_displacement_by_axis_at_298_K_Å": null}, "structure": {"cell": {"a": 6.023, "b": 10.402, "c": 14.898, "beta": 92.04}, "sites": [["Ba", "4e", 0, 0.0066, 0.25], ["Ba", "8f", 0.0094, 0.3331, 0.5917], ["Ca", "4a", 0, 0, 0], ["Sb", "8f", 0.0201, 0.3339, 0.1544], ["O", "4e", 0, 0.4803, 0.25], ["O", "8f", 0.0448, 0.1729, 0.0914], ["O", "8f", 0.1939, 0.4111, 0.4285], ["O", "8f", 0.2165, 0.2624, 0.2632], ["O", "8f", 0.2217, 0.0888, 0.8964]], "relaxed_in": "r²SCAN", "starting_structure": "a measured one from the Crystallography Open Database"}, "ground_state": {"method": "r²SCAN", "program": "dft", "energy_above_hull_meV_per_atom": 0, "magnetic_order": "none"}, "notes_on_the_results": {"notes": ["The mode of 13 cm⁻¹ at Γ is within the calculation's noise of zero, and so might be imaginary.", "The optical frequencies at Γ are without the shift of the longitudinal modes, which takes none above the highest.", "The zone's boundary is listed only where a wave doubles the cell. The softest mode there has 43% of its kinetic energy on Ba, 27% on O and 25% on Sb, and moves the atoms mostly along b. O moves furthest.", "A mode at Γ or on the zone's boundary is too soft, beside the calculation's noise, to be sure of its frequency or that it's real, so the displacements are unsettled and may be far off, and the sums at 50 to 200 K are less sure than the rest."]}, "run_times": {"this_property": ["r²SCAN single point (30 atoms, 32 k-points): 41 s on 4 vCPUs (AMD EPYC).", "r²SCAN single point, 218 runs: from 12 s (30 atoms, 32 k-points) to 51 s (60 atoms, 16 k-points) on 16 vCPUs, summing to 96 min.", "r²SCAN DFPT permittivity and Born charges with their ground state (30 atoms, 24 k-points, further k-points of its own for the field's response): 40 s on 16 vCPUs (AMD EPYC).", "phonopy, phonon spectrum and thermal properties from given force constants (30 atoms): 9 s on 4 vCPUs (AMD EPYC).", "phonopy, phonon density of states from given force constants (30 atoms): 4 s on 4 vCPUs (AMD EPYC).", "phonopy, phonon dispersion from given force constants (30 atoms): 2 s on 4 vCPUs (AMD EPYC).", "Together these used 26 vCPU-hours."]}}